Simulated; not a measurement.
{"formula": "CaPd3O4", "space_group": "Pm-3n", "property": "Seebeck coefficient against doping and temperature", "of": {"carriers": "electrons"}, "method": {"name": "Boltzmann equation at a constant relaxation time, on r²SCAN's bands with spin–orbit coupling", "program": "The DFT code and BoltzTraP2 26.3.1", "known_error": "In our tests on six undoped semimetals at 300 K, it had the wrong sign in four, and missed the measured coefficients by 9 to 177 μV/K. In later tests with the DFT code on ScAs and WSi₂, whose bands overlap by over 1 eV, it had the right signs, and missed their small coefficients by up to 7 μV/K. In our tests on 18 doped crystals with gaps under 1 eV in r²SCAN, it missed 76 measured coefficients by 24 μV/K in the median, and nine in ten by under 100."}, "notes": ["BoltzTraP2 interpolated the bands from 176 k-points that symmetry leaves distinct, and misses further points near the edges by about 1 meV.", "Each mass is that of one parabolic band with as many electrons and the same conductivity or Seebeck coefficient. Those are of the electrons alone, and count the undoped crystal's own among them.", "While one sign of carrier conducts, the coefficient depends on how the relaxation time changes with energy, and not on its length. The second set of values has scattering in proportion to the density of states, which in doped crystals missed measurements by more, nearly always falling short, and sometimes had the wrong sign. Among undoped semimetals it had the measured sign in CoSi, NbP, NbAs, TaAs and ScAs, but on r²SCAN's bands not in Fe₂VAl.", "Doping only moves the Fermi level in the static crystal's bands, which is crude at 10²¹ per cm³. Phonon drag and polarons are left out, and whether the crystal can be so doped or so heated isn't calculated."], "caution": "Some of these results are doubtful; see the notes after them.", "values": {"net_doping_per_cm3": [1e+18, 1e+19, 1e+20, 1e+21], "seebeck_coefficient_microvolt_per_K": {"300 K": [-10, -12, -33, -53], "600 K": [19, 18, 6, -55], "900 K": [26, 26, 18, -39]}, "seebeck_coefficient_with_scattering_by_density_of_states_microvolt_per_K": {"300 K": [7, 6, -14, -92], "600 K": [-42, -43, -53, -93], "900 K": [-61, -62, -66, -80]}, "conductivity_over_relaxation_time_1e18_per_ohm_m_s": {"300 K": [14, 14, 15, 30], "600 K": [25, 25, 25, 33], "900 K": [35, 35, 35, 39]}, "undoped_seebeck_coefficient_microvolt_per_K": {"300 K": -9, "600 K": 19, "900 K": 26}, "undoped_seebeck_coefficient_with_scattering_by_density_of_states_microvolt_per_K": {"300 K": 8, "600 K": -42, "900 K": -61}, "undoped_conductivity_over_relaxation_time_1e18_per_ohm_m_s": {"300 K": 14, "600 K": 25, "900 K": 35}, "undoped_carriers_of_each_sign_per_cm3": {"300 K": 1.9e+20, "600 K": 3.8e+20, "900 K": 6e+20}, "fermi_level_above_the_conduction_band_bottom_eV": {"300 K": [0.02, 0.02, 0.03, 0.1], "600 K": [0.02, 0.02, 0.03, 0.11], "900 K": [0.03, 0.03, 0.04, 0.12]}, "conductivity_mass_in_electron_masses": {"300 K": [0.75, 0.75, 0.77, 0.96], "600 K": [0.91, 0.91, 0.92, 1.0], "900 K": [0.99, 0.99, 1.0, 1.0]}, "seebeck_mass_in_electron_masses": {"300 K": [2.9, 2.9, 2.9, 2.1], "600 K": [2.2, 2.2, 2.1, 1.7], "900 K": [1.7, 1.7, 1.7, 1.5]}, "highest_power_factor_over_relaxation_time_1e10_W_per_m_K2_s": {"300 K": 10, "600 K": 10, "900 K": 6.1}, "doping_at_that_power_factor_per_cm3": {"300 K": 7e+20, "600 K": 1e+21, "900 K": 1e+21}, "seebeck_coefficient_at_that_power_factor_microvolt_per_K": {"300 K": -64, "600 K": -55, "900 K": -39}, "overlap_of_these_bands_eV": 0.07}, "structure": {"cell": {"a": 5.762}, "sites": [["Ca", "2a", 0, 0, 0], ["Pd", "6c", 0.25, 0, 0.5], ["O", "8e", 0.25, 0.25, 0.25]], "relaxed_in": "r²SCAN", "starting_structure": "a measured one from the Crystallography Open Database"}, "ground_state": {"method": "r²SCAN", "program": "dft", "energy_above_hull_meV_per_atom": 0, "magnetic_order": "none"}, "notes_on_the_results": {"notes": ["The undoped crystal's own electrons and holes change the coefficient by 10 μV/K or more up to 10²⁰ per cm³ at 300 K, up to 10²¹ at 600 K and up to 10²¹ at 900 K, and the second set's often at heavier doping and lower temperature too. Those values, of which some even have their sign reversed, hang on the overlap, and on giving electrons and holes the same relaxation time. r²SCAN can close a real gap.", "The bands have an overlap of 0.07 eV, against an overlap of 0.11 eV without spin–orbit coupling. A narrow gap or an overlap can change much with the method, and these results with it.", "Within 0.3 eV of their bottom, the conduction bands have minima at a point near k = (0.15, 0.14, 0.14) (8 valleys) and at a point near k = (0.32, 0, 0) (6 valleys, 0.03 eV higher). Here k is in the reciprocal axes of the conventional cell. Valleys with a barrier of under 15 meV between them count as one.", "If the real crystal has a gap, even HSE06 may leave it too narrow or closed, since the structure was relaxed without one, which can move the bonds that set it.", "The undoped values hang on the overlap, and the coefficient above all on the assumption that electrons and holes have the same relaxation time. At 300, 600 and 900 K the two sets disagree even in its sign, so the bands alone don't settle it.", "The highest power factor is sought among the dopings of 10¹⁷ to 10²¹ per cm³ that give the coefficient the carriers' own sign, and leave the Fermi level within 0.5 eV of the overlap. At 600 and 900 K it is still rising at one of those limits. At 300, 600 and 900 K its coefficient is under 100 μV/K in size, so the carriers' own conduction of heat would leave a poor thermoelectric.", "The remaining notes are on the crystal's structure and ground state.", "The ground state's bands, in r²SCAN, touch or overlap only slightly, and that functional can close a real gap."]}, "run_times": {"this_property": ["r²SCAN+SOC single point with band energies, 4 runs (16 atoms, 7×7×7 k-mesh): from 19 s (bands at 23 k-points) to 46 s (bands at 97 k-points) on 16 vCPUs (AMD EPYC), summing to 2.0 min.", "BoltzTraP2, band interpolation and Boltzmann transport (16 atoms, 12 bands, 176 irreducible k-points): 8 s on 4 vCPUs (AMD EPYC).", "BoltzTraP2, band interpolation and search for valleys (16 atoms, 12 bands, 176 irreducible k-points): 5 s on 4 vCPUs (AMD EPYC).", "Together these used 33 vCPU-minutes."]}}